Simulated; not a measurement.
{"reaction": "BBr3(CO) → BBr3 + CO", "what": "Loss of CO from tribromo(carbonyl)boron as a neutral molecule, in the gas", "ligands": {"CO": "carbonyl"}, "about": "Each species is calculated as one uncharged molecule in vacuum, in its lowest form found, whatever its form in a real solid, liquid or vapour. Molecules are chosen to fill series, and some have never been made.", "series": ["Loss of CO from MBr3(CO) as a neutral molecule, in the gas", "Loss of L from BBr3L as a neutral molecule, in the gas", "Loss of CO from B(CO)Z3 as a neutral molecule, in the gas"], "method": {"program": "The DFT code, in Gaussian basis sets, with all electrons and scalar relativity (X2C).", "structures": "Shapes, conformers and spins were searched with the learned potential OrbMol-v2. The lowest few of each spin were then relaxed in PBE0-D3(BJ), which also gave the harmonic vibrations. That used x2c-TZVPPall on C and H, and the energies' basis on other atoms.", "energies": "Single points on those structures, each with a search for lower electronic states, in x2c-TZVPPall (quadruple zeta from K on) with added diffuse functions, and with no counterpoise correction. Open shells are unrestricted, and so is a singlet where that lowers it. Each species has the spin that is lowest in ωB97M-V, which is the main method. ωB97M(2) is a double hybrid.", "CCSD(T)": "On restricted Hartree–Fock orbitals, in x2c-TZVPPall, plus MP2's change on going to x2c-QZVPPall with added diffuse functions. Hf to Hg instead have cc-pwCVTZ-PP and cc-pwCVQZ-PP, with core potentials. The valence is correlated, with any shells just under it, and the rest is frozen. It isn't extrapolated to a complete basis.", "thermal_terms": "An ideal gas at 1 bar, of rigid rotors with PBE0-D3(BJ)'s unscaled harmonic vibrations. The entropy of modes under about 100 cm⁻¹ is damped by Grimme's formula. Only one conformer counts, so entropies and free energies of floppy molecules are rough. All the methods share these terms, and the spin–orbit shift.", "charges_and_bond_orders": "Intrinsic charges and spin populations come from the DFT code's own form of intrinsic atomic orbitals, and bond orders are Wiberg–Mayer indices in similar orbitals.", "spin_orbit_coupling": "Only degenerate radicals' first-order lowering is counted, from their PBE0 orbitals, or for a free atom from the DFT code's built-in PBE atom."}, "check_against_measurements": "On 25 measured binding enthalpies of neutral ligands (mostly CO on transition metals, and amines and ethers on group 13), ωB97M-V is off by a mean of 13 kJ/mol (12%), and misses the marks that were set beforehand. Its changes between like molecules are 52% off, and 23 of the 27 clear ones have the right sign. The other methods' mean errors are PBE0-D3(BJ) 14% (a miss), r²SCAN-D4 17% (a miss), ωB97M(2) 27% (a miss), CCSD(T) 9.9% on 18. CCSD(T)'s leaves out 2 cases with a free Cu atom or opposed spins, withheld by a rule made after this check showed that such values can be far off.", "check_of_the_search": "Of 139 random reactions that were searched again, with 2.5 times the effort and other random starts, 0 of 263 species and 2 of 32 saddles came out over 4 kJ/mol lower. The largest fall in a barrier was 41 kJ/mol (13%). The reaction enthalpies moved by a mean of 0.1 kJ/mol (0.04%). That leaves out 1 whose repeat hadn't ended.", "products_less_reactants": {"enthalpy_at_298_K_kJ_per_mol": {"ωB97M-V": 1.1, "PBE0-D3(BJ)": 28.2, "r²SCAN-D4": 29.1, "ωB97M(2)": 3.0, "CCSD(T)": -1.7}, "agreement": "The 5 values leave its sign open, as at least one is within 4 kJ/mol of zero. They span 31 kJ/mol.", "its_parts_kJ_per_mol": {"ωB97M-V electronic energy": 7.6, "spin–orbit shift": 0.0, "PBE0-D3(BJ) zero-point energy": -8.7, "heating to 298 K": 2.2}, "PBE0-D3(BJ)_entropy_at_298_K_J_per_mol_K": 145, "ωB97M-V_Gibbs_energy_at_1_bar_kJ_per_mol": {"298 K": -42, "500 K": -73, "700 K": -103}, "D3(BJ)_dispersion's_part_of_PBE0's_value_kJ_per_mol": 8.3}, "the_broken_bond_in_PBE0-D3(BJ)": {"ligand": "CO", "distances_Å": {"B–C": 1.58}, "bond_order": 0.9, "relaxed_force_constant_N_per_m": 236, "ligand's_intrinsic_charge_e": 0.38, "ligand's_Bader_charge_e": -0.16, "electronic_energy_to_part_the_unrelaxed_fragments_kJ_per_mol": 101, "their_relaxation_afterwards_kJ_per_mol": {"the rest": -66, "the ligand": 0}}, "ceilings_on_the_rate": {"method": "A rough ceiling, as no path was searched: the equilibrium constant, times the rate at which the two products would rejoin if every collision of hard spheres 5 Å across did so, and at most kT/h. A barrier to rejoining, a change of spin or the need to line up makes the real rate lower, perhaps by powers of ten. It's the forward rate alone, in the high-pressure limit, so a small molecule at a reactor's pressure can be far slower, and a surface far faster. The rates aren't checked against measurements, and an error of 10 kJ/mol changes one 8-fold at 300 °C. The methods share their entropies, whose error can be tenfold too, and isn't in the spread.", "200 °C": "In every method it's at the cap that kT/h sets, 10^13.0 per s, so the energies don't limit it.", "300 °C": "In every method it's at the cap that kT/h sets, 10^13.1 per s, so the energies don't limit it.", "400 °C": "In every method it's at the cap that kT/h sets, 10^13.1 per s, so the energies don't limit it."}, "species": [{"species": "BBr3(CO)", "name": "tribromo(carbonyl)boron", "formula": "CBBr3O", "spin": "singlet", "starts_relaxed": {"by the learned potential": 32, "by DFT, until clearly higher": 5}, "in_PBE0-D3(BJ)": {"bonds_to_the_centre": [{"ligand": "Br", "count": 3, "distances_Å": {"B–Br": 1.982}, "bond_order": 0.96, "relaxed_force_constant_N_per_m": 187, "ligand's_intrinsic_charge_e": -0.08}, {"ligand": "CO", "count": 1, "distances_Å": {"B–C": 1.58}, "bond_order": 0.9, "relaxed_force_constant_N_per_m": 236, "ligand's_intrinsic_charge_e": 0.38}], "angles_degrees": {"Br–B–Br": [115], "Br–B–C": [103]}, "centre's_charge_e": {"intrinsic": -0.14, "Bader": 1.62}, "dipole_moment_D": 2.21, "highest_filled_level_eV": -8.03, "orbital_gap_eV": 5.25, "zero_point_energy_kJ_per_mol": 37.9, "entropy_at_298_K_J_per_mol_K": 376, "strongest_harmonic_infrared_bands_[cm⁻¹,km/mol]": [[187, 3], [305, 9], [503, 44], [683, 228], [2273, 391]], "atoms_Å": "B 0.000 0.000 0.000; Br -0.124 -1.285 -1.504; Br -1.671 0.982 0.411; Br 1.008 -0.644 1.580; C 0.939 1.131 -0.581; O 1.605 1.933 -0.992"}}, {"species": "BBr3", "name": "boron tribromide", "formula": "BBr3", "spin": "singlet", "starts_relaxed": {"by the learned potential": 16, "by DFT, until clearly higher": 3}, "in_PBE0-D3(BJ)": {"bonds_to_the_centre": [{"ligand": "Br", "count": 3, "distances_Å": {"B–Br": 1.894}, "bond_order": 1.24, "relaxed_force_constant_N_per_m": 291, "ligand's_intrinsic_charge_e": 0.02}], "angles_degrees": {"Br–B–Br": [120]}, "centre's_charge_e": {"intrinsic": -0.05, "Bader": 1.67}, "dipole_moment_D": 0.0, "highest_filled_level_eV": -8.27, "orbital_gap_eV": 6.2, "zero_point_energy_kJ_per_mol": 15.8, "entropy_at_298_K_J_per_mol_K": 324, "strongest_harmonic_infrared_bands_[cm⁻¹,km/mol]": [[834, 570]], "atoms_Å": "B 0.000 0.000 0.000; Br 0.045 -1.893 -0.015; Br -1.156 0.911 1.192; Br 1.111 0.983 -1.178"}}, {"species": "CO", "name": "carbon monoxide", "formula": "CO", "smiles": "[C-]#[O+]", "spin": "singlet"}], "run_times": ["search over shapes, conformers and spins, with the learned potential OrbMol-v2, 3 runs (2 to 6 atoms): 11 to 28 s each on 4 vCPUs (AMD EPYC, Intel Xeon).", "PBE0-D3(BJ) relaxations and vibrations, in the DFT code, 3 runs (2 to 6 atoms): 6 to 487 s each on 4 vCPUs (AMD EPYC).", "single points in four functionals, with PBE0's charges and bond orders, in the DFT code, 3 runs (2 to 6 atoms): 9 to 106 s each on 4 vCPUs (AMD EPYC).", "CCSD(T) in a triple-zeta basis, and MP2 in a quadruple-zeta one, in the DFT code (6 atoms): 68 s on 16 vCPUs (AMD EPYC).", "CCSD(T) in a triple-zeta basis, and MP2 in a quadruple-zeta one, in the DFT code (4 atoms): 27 s on 8 vCPUs (AMD EPYC).", "CCSD(T) in a triple-zeta basis, and MP2 in a quadruple-zeta one, in the DFT code (2 atoms): 3 s on 4 vCPUs (AMD EPYC).", "PBE0-D3(BJ) single points of the two unrelaxed fragments, in the DFT code (4 atoms): 11 s on 4 vCPUs (AMD EPYC)."]}